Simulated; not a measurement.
{"formula": "La6Rh3Sn", "space_group": "P2_1/m", "property": "relaxed structure and formation energy", "method": {"name": "r²SCAN", "program": "dft", "known_error": "On alloys and other crystals with few anions or none in our tests, it missed measured formation enthalpies by 0.05 eV per atom and volumes by 1.5% on average. Its competing phases and elements may have used any of our builds. Put on one zero, their energies agreed within 0.13 meV per atom in nine of ten, but about one magnetic run in fifty ended in another state."}, "notes": ["The values with spin–orbit coupling rest on a further run, with no atom moved. All the others leave it out.", "The hull is built from a list of measured and predicted phases of these elements, in the same method. Most of those were relaxed by a learned potential and then loosely by DFT, which in a few left the potential's cell as it was.", "In our tests the cohesive energies of 22 transition metals missed by 0.4 eV per atom on average, and a compound carries its elements' errors in proportion.", "The states at the Fermi level are averaged over about 0.1 eV.", "A label such as La1 counts that element's sites, in the structure's order.", "The formation energy is relative to double hcp La, fcc Rh and grey Sn.", "Our list of phases has no other structure of this formula, so none was compared.", "r²SCAN puts grey tin, the reference for Sn, about 0.1 eV per atom too far below white tin, the metal (against the real difference in Mehl et al., arXiv:2010.07168). So a metal's formation energy can be about 0.1 eV too high for each Sn atom, as our fit to measured intermetallics also finds, with a wide scatter. That changes its energy above the hull only where elemental Sn is a competing phase."], "values": {"formation_energy_eV_per_atom": -0.71, "energy_above_hull_meV_per_atom": 48, "cohesive_energy_eV_per_atom": 5.03, "band_gap_eV": 0.0, "states_at_fermi_level_per_eV_per_atom": 0.74, "unenhanced_sommerfeld_coefficient_mJ_per_K2_per_mol_of_atoms": 1.74, "density_g_per_cm3": 6.89, "volume_Å3_per_atom": 30.39, "magnetic_order": "none", "formation_energy_with_spin_orbit_eV_per_atom": -0.709, "band_gap_with_spin_orbit_eV": 0.0, "states_at_fermi_level_with_spin_orbit_per_eV_per_atom": 0.74, "dimensions_of_bonding": 3, "is_polar": false, "nearest_neighbours_Å": {"La–Rh": 2.78, "La–Sn": 3.3}, "neighbours": {"La1": "4 Rh (2 at 2.81, 1 at 2.91 and 1 at 3.24 Å) and 6 La at 3.65 to 3.81 Å", "La2": "4 Rh (2 at 2.85, 1 at 2.95 and 1 at 3.05 Å) and 3 La (1 at 3.87 and 2 at 3.89 Å)", "La3": "2 Rh at 3.00 Å, 3 Sn (2 at 3.30 and 1 at 3.37 Å) and 5 La (1 at 3.77, 2 at 3.87 and 2 at 4.01 Å)", "La4": "3 Rh (1 at 2.84 and 2 at 3.00 Å), 2 Sn at 3.37 Å and 6 La at 3.68 to 4.01 Å", "La5": "3 Rh (2 at 2.78 and 1 at 3.23 Å, the nearest two 102° apart), 1 Sn at 3.49 Å and 6 La at 3.74 to 4.01 Å", "La6": "3 Rh (2 at 2.97 and 1 at 3.07 Å), 2 Sn at 3.42 Å and 6 La at 3.68 to 4.01 Å", "Rh1": "6 La at 2.85 to 3.05 Å [octahedron, angles 81 to 105°]", "Rh2": "6 La at 2.78 to 3.00 Å [octahedron, angles 83 to 102°]", "Rh3": "7 La at 2.81 to 3.24 Å", "Sn": "8 La at 3.30 to 3.49 Å"}, "lowest_mixture_of_other_formulas": [{"formula": "La4Rh3", "space_group": "I-43d", "share_of_atoms": 0.467, "formation_energy_eV_per_atom": -0.736, "structure_is_from": "the Materials Project"}, {"formula": "La5RhSn2", "space_group": "Pbam", "share_of_atoms": 0.4, "formation_energy_eV_per_atom": -0.812, "structure_is_from": "Alexandria"}, {"formula": "La5Rh3", "space_group": "P-1", "share_of_atoms": 0.133, "formation_energy_eV_per_atom": -0.67, "structure_is_from": "Alexandria"}], "energy_above_that_mixture_meV_per_atom": 48}, "structure": {"cell": {"a": 11.887, "b": 4.328, "c": 12.419, "beta": 107.91}, "sites": [["La", "2e", 0.0333, 0.25, 0.3952], ["La", "2e", 0.1055, 0.25, 0.9436], ["La", "2e", 0.3631, 0.25, 0.5384], ["La", "2e", 0.5806, 0.25, 0.9117], ["La", "2e", 0.7108, 0.25, 0.2338], ["La", "2e", 0.7847, 0.25, 0.7413], ["Rh", "2e", 0.0423, 0.25, 0.1637], ["Rh", "2e", 0.3427, 0.25, 0.914], ["Rh", "2e", 0.8202, 0.25, 0.5064], ["Sn", "2e", 0.4478, 0.25, 0.3035]], "relaxed_in": "r²SCAN", "before_relaxation": {"source": "a calculated one from the Alexandria database", "space_group": "P2_1/m", "cell": {"a": 11.97, "b": 4.335, "c": 12.387, "beta": 108.27}, "sites": [["La", "2e", 0.03, 0.25, 0.3923], ["La", "2e", 0.1083, 0.25, 0.9456], ["La", "2e", 0.3635, 0.25, 0.537], ["La", "2e", 0.5801, 0.25, 0.9118], ["La", "2e", 0.7072, 0.25, 0.2376], ["La", "2e", 0.7845, 0.25, 0.7398], ["Rh", "2e", 0.0449, 0.25, 0.1633], ["Rh", "2e", 0.3431, 0.25, 0.9149], ["Rh", "2e", 0.8194, 0.25, 0.5055], ["Sn", "2e", 0.447, 0.25, 0.3031]]}}, "notes_on_the_results": {"notes": ["DFT reaches this structure both by itself and after a learned potential has taken the relaxation's first steps. No distortion of lower symmetry was looked for, except any that an order of spins or orbitals brings, so the crystal may be unstable against one.", "No lower state came from starting with parallel or opposed spins."]}, "run_times": {"relaxation_and_ground_state": ["The learned potential PET-MAD, first guess at the structure, which DFT may not use (20 atoms): 13 s on 4 vCPUs (Intel Xeon).", "r²SCAN single point, 2 runs (20 atoms, 18 k-points, spin-polarised): 89 s to 2.5 min each on 4 vCPUs (Intel Xeon).", "r²SCAN single point, 14 runs (20 atoms): from 9 s (60 k-points, light settings) to 87 s (60 k-points, spin-polarised, light settings) on 16 vCPUs, summing to 12 min.", "r²SCAN relaxation, 3 runs (20 atoms): from 39 s (24 k-points, 5 steps) to 57 s (70 k-points, 4 steps) on 16 vCPUs (Intel Xeon), summing to 2.5 min.", "r²SCAN single point with band energies (20 atoms, 84 k-points, bands at 146 k-points): 66 s on 16 vCPUs (Intel Xeon).", "r²SCAN single point with density of states (20 atoms, 36 k-points, 288-point k-mesh for the density of states): 67 s on 16 vCPUs (Intel Xeon).", "r²SCAN+SOC single point with density of states (20 atoms, 36 k-points, 288-point k-mesh for the density of states): 3.2 min on 16 vCPUs (Intel Xeon).", "Together these used 5.5 vCPU-hours."]}}